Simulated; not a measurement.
{"formula": "Ba3CoMn2O9", "space_group": "C2/m", "property": "infrared spectrum", "method": {"name": "r²SCAN+U (U = 2.3 eV on Co and 1.7 eV on Mn), from the harmonic vibrations at Γ and the Born charges, with those charges from Berry phases, and with the electronic permittivity in PBEsol+U (U = 3.32 eV on Co and 3.9 eV on Mn)", "program": "dft", "known_error": "In our tests of r²SCAN on 200 measured infrared and Raman lines of 41 crystals, half of the frequencies were within 1.6% and nine in ten within 7%, soft ones worst, but no intensity was compared with a measurement; none of those tests was on a magnet."}, "notes": ["By symmetry, the optical modes are 9Ag + 6Bg, seen in Raman spectra alone; and 11Au + 16Bu, seen in infrared spectra alone.", "Only a few kinds of bond are examined in naming a mode's motion, so it may also stretch others.", "The lines are at their harmonic, transverse frequencies. Stability away from Γ wasn't calculated. Intensities are areas, averaged over directions and for a mole of the formula as it's written. A relative one has the largest as 100, and is null where symmetry forbids the line. Brackets give the direction of the field that is absorbed. Only the main shares of the kinetic energy are given.", "The remaining notes are on the crystal's structure and ground state.", "In our tests on oxides, the gap in r²SCAN with a U missed measured ones by 0.5 eV on average, and was about as often too wide as too narrow.", "r²SCAN+U can choose the wrong magnetic order, or give one to a crystal that really has none.", "With a U, an order of the d orbitals can distort a crystal far more than it really does."], "caution": "Some of these results are doubtful; see the notes after them.", "structure": {"cell": {"a": 9.809, "b": 5.651, "c": 7.68, "beta": 114.92}, "sites": [["Ba", "2a", 0, 0, 0], ["Ba", "4i", 0.2188, 0, 0.6539], ["Co", "2d", 0, 0.5, 0.5], ["Mn", "4i", 0.38, 0, 0.1443], ["O", "2b", 0, 0.5, 0], ["O", "4e", 0.25, 0.25, 0], ["O", "4i", 0.2937, 0, 0.3241], ["O", "8j", 0.0142, 0.2816, 0.3272]], "relaxed_in": "r²SCAN+U (U = 2.3 eV on Co and 1.7 eV on Mn)", "starting_structure": "a guess, made by putting other elements into another crystal's structure, and relaxing or resizing it with learned potentials"}, "values": {"infrared_active_lines": 27, "strongest_line_cm-1": 386, "its_intensity_km_per_mol": 2910, "total_intensity_km_per_mol": 15606, "highest_polar_longitudinal_frequency_cm-1": 726, "lines": [{"frequency_cm-1": 83, "symmetry": "Bu (⊥ b)", "relative_intensity": 3, "raman_active": false, "kinetic_energy": "Ba 81%"}, {"frequency_cm-1": 102, "symmetry": "Ag", "relative_intensity": null, "raman_active": true, "kinetic_energy": "Ba 99%"}, {"frequency_cm-1": 102, "symmetry": "Bu (⊥ b)", "relative_intensity": 0, "raman_active": false, "kinetic_energy": "Ba 75%, O 19%"}, {"frequency_cm-1": 103, "symmetry": "Au (∥ b)", "relative_intensity": 0, "raman_active": false, "kinetic_energy": "Ba 76%, O 18%"}, {"frequency_cm-1": 111, "symmetry": "Bu (⊥ b)", "relative_intensity": 9, "raman_active": false, "kinetic_energy": "Ba 62%, O 19%"}, {"frequency_cm-1": 112, "symmetry": "Bg", "relative_intensity": null, "raman_active": true, "kinetic_energy": "Ba 96%"}, {"frequency_cm-1": 114, "symmetry": "Ag", "relative_intensity": null, "raman_active": true, "kinetic_energy": "Ba 98%"}, {"frequency_cm-1": 151, "symmetry": "Au (∥ b)", "relative_intensity": 18, "raman_active": false, "kinetic_energy": "Ba 40%, O 29%, Co 19%"}, {"frequency_cm-1": 154, "symmetry": "Bu (⊥ b)", "relative_intensity": 20, "raman_active": false, "kinetic_energy": "Ba 44%, O 29%, Mn 17%"}, {"frequency_cm-1": 157, "symmetry": "Au (∥ b)", "relative_intensity": 2, "raman_active": false, "kinetic_energy": "O 61%, Ba 26%"}, {"frequency_cm-1": 158, "symmetry": "Bu (⊥ b)", "relative_intensity": 0, "raman_active": false, "kinetic_energy": "O 62%, Ba 24%"}, {"frequency_cm-1": 196, "symmetry": "Au (∥ b)", "relative_intensity": 0, "raman_active": false, "kinetic_energy": "O 99%"}, {"frequency_cm-1": 228, "symmetry": "Bg", "relative_intensity": null, "raman_active": true, "kinetic_energy": "O 99%"}, {"frequency_cm-1": 232, "symmetry": "Bg", "relative_intensity": null, "raman_active": true, "kinetic_energy": "O 49%, Mn 47%"}, {"frequency_cm-1": 261, "symmetry": "Ag", "relative_intensity": null, "raman_active": true, "kinetic_energy": "Mn 49%, O 49%"}, {"frequency_cm-1": 276, "symmetry": "Au (∥ b)", "relative_intensity": 9, "raman_active": false, "kinetic_energy": "O 48%, Mn 30%, Co 22%"}, {"frequency_cm-1": 278, "symmetry": "Bu (⊥ b)", "relative_intensity": 15, "raman_active": false, "kinetic_energy": "Mn 37%, O 34%, Co 29%"}, {"frequency_cm-1": 303, "symmetry": "Au (∥ b)", "relative_intensity": 2, "raman_active": false, "kinetic_energy": "O 91%"}, {"frequency_cm-1": 325, "symmetry": "Bg", "relative_intensity": null, "raman_active": true, "kinetic_energy": "O 100%"}, {"frequency_cm-1": 335, "symmetry": "Bu (⊥ b)", "relative_intensity": 10, "raman_active": false, "kinetic_energy": "O 86%"}, {"frequency_cm-1": 338, "symmetry": "Au (∥ b)", "relative_intensity": 11, "raman_active": false, "kinetic_energy": "O 83%"}, {"frequency_cm-1": 357, "symmetry": "Ag", "relative_intensity": null, "raman_active": true, "kinetic_energy": "Mn 75%, O 25%"}, {"frequency_cm-1": 357, "symmetry": "Bu (⊥ b)", "relative_intensity": 54, "raman_active": false, "kinetic_energy": "O 76%"}, {"frequency_cm-1": 386, "symmetry": "Bu (⊥ b)", "relative_intensity": 100, "raman_active": false, "kinetic_energy": "Mn 48%, O 47%", "motion": "stretches Mn–O"}, {"frequency_cm-1": 408, "symmetry": "Ag", "relative_intensity": null, "raman_active": true, "kinetic_energy": "O 69%, Mn 31%", "motion": "stretches Mn–O"}, {"frequency_cm-1": 419, "symmetry": "Bg", "relative_intensity": null, "raman_active": true, "kinetic_energy": "O 67%, Mn 33%"}, {"frequency_cm-1": 431, "symmetry": "Au (∥ b)", "relative_intensity": 14, "raman_active": false, "kinetic_energy": "O 91%"}, {"frequency_cm-1": 432, "symmetry": "Ag", "relative_intensity": null, "raman_active": true, "kinetic_energy": "O 89%"}, {"frequency_cm-1": 435, "symmetry": "Bu (⊥ b)", "relative_intensity": 7, "raman_active": false, "kinetic_energy": "O 98%"}, {"frequency_cm-1": 440, "symmetry": "Bu (⊥ b)", "relative_intensity": 7, "raman_active": false, "kinetic_energy": "O 84%"}, {"frequency_cm-1": 448, "symmetry": "Au (∥ b)", "relative_intensity": 0, "raman_active": false, "kinetic_energy": "O 94%"}, {"frequency_cm-1": 476, "symmetry": "Bu (⊥ b)", "relative_intensity": 66, "raman_active": false, "kinetic_energy": "O 64%, Co 34%"}, {"frequency_cm-1": 513, "symmetry": "Bu (⊥ b)", "relative_intensity": 70, "raman_active": false, "kinetic_energy": "O 88%", "motion": "stretches Mn–O"}, {"frequency_cm-1": 513, "symmetry": "Bg", "relative_intensity": null, "raman_active": true, "kinetic_energy": "O 83%, Mn 17%", "motion": "stretches Mn–O"}, {"frequency_cm-1": 530, "symmetry": "Au (∥ b)", "relative_intensity": 70, "raman_active": false, "kinetic_energy": "O 90%", "motion": "stretches Mn–O"}, {"frequency_cm-1": 533, "symmetry": "Ag", "relative_intensity": null, "raman_active": true, "kinetic_energy": "O 91%"}, {"frequency_cm-1": 571, "symmetry": "Bu (⊥ b)", "relative_intensity": 15, "raman_active": false, "kinetic_energy": "O 76%, Co 20%", "motion": "stretches Co–O and Mn–O"}, {"frequency_cm-1": 580, "symmetry": "Au (∥ b)", "relative_intensity": 16, "raman_active": false, "kinetic_energy": "O 76%, Co 21%", "motion": "stretches Co–O"}, {"frequency_cm-1": 583, "symmetry": "Ag", "relative_intensity": null, "raman_active": true, "kinetic_energy": "O 77%, Mn 23%", "motion": "stretches Mn–O"}, {"frequency_cm-1": 631, "symmetry": "Bu (⊥ b)", "relative_intensity": 6, "raman_active": false, "kinetic_energy": "O 83%", "motion": "stretches Co–O"}, {"frequency_cm-1": 651, "symmetry": "Ag", "relative_intensity": null, "raman_active": true, "kinetic_energy": "O 99%", "motion": "stretches Co–O and Mn–O"}, {"frequency_cm-1": 705, "symmetry": "Bu (⊥ b)", "relative_intensity": 11, "raman_active": false, "kinetic_energy": "O 88%", "motion": "stretches Mn–O"}]}, "ground_state": {"method": "r²SCAN+U", "program": "dft", "energy_above_hull_meV_per_atom": 0, "magnetic_order": "antiferromagnetic"}, "notes_on_the_results": {"notes": ["HSE06 gave no electronic permittivity. The response to a field didn't converge with the k-points of our usual mesh, and no finer one was run. So PBEsol stood in for HSE06, with a U of 3.32 eV on Co and 3.9 eV on Mn. In our tests PBEsol+U's value was 8 to 34% above HSE06's in seven magnets, and 81% in one with a narrow gap, so it doesn't compare well with another crystal's in HSE06.", "The Born charges, as means over directions and each element's atoms, are 2.98 for Ba, 2.77 for Co, 4.81 for Mn and −2.37 for O. A line's dipole needn't follow from the mean Born charges, since their principal values run from 1.33 to 5.32 for Co, from 4.12 to 6.17 for Mn and from −5.55 to −1.24 for O.", "The remaining notes are on the crystal's structure and ground state.", "The crystal's structure is within 0.1 Å of space group R-3m.", "The crystal's relaxation began in space group R-3m with 15 atoms in the primitive cell, and didn't keep that symmetry."]}, "run_times": {"this_property": ["r²SCAN+U finite-difference Γ-point phonons with their ground state (30 atoms, 50 k-points, spin-polarised): 40 min on 16 vCPUs (Intel Xeon).", "r²SCAN+U single point with Berry-phase polarisation, 28 runs (30 atoms, 5×5×5 k-mesh, spin-polarised): 49 s to 3.2 min each on 16 vCPUs, summing to 57 min.", "HSE06 single point (30 atoms, 15 k-points, spin-polarised): 7.4 min on 16 vCPUs (Intel Xeon).", "HSE06 DFPT permittivity and Born charges with their ground state (30 atoms, 15 k-points, spin-polarised): 65 min on 32 vCPUs (Intel Xeon).", "PBEsol+U single point, 2 runs (30 atoms, 30 k-points, spin-polarised): 25 to 45 s each on 4 vCPUs (Intel Xeon).", "PBEsol+U single point (30 atoms, 120 k-points, spin-polarised): 32 s on 16 vCPUs (Intel Xeon).", "PBEsol+U search for the lowest filling of the orbitals (30 atoms, 9 k-points, spin-polarised, light settings): 2.4 min on 4 vCPUs (Intel Xeon).", "PBEsol+U single point with band energies, 2 runs (30 atoms, 120 k-points, spin-polarised): 38 s (bands at 38 k-points) and 43 s (bands at 106 k-points) on 16 vCPUs (Intel Xeon).", "PBEsol+U DFPT permittivity and Born charges with their ground state (30 atoms, 72 k-points, further k-points of its own for the field's response, spin-polarised): 5.2 min on 16 vCPUs (Intel Xeon).", "Together these used 65 vCPU-hours."]}}